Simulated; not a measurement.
{"formula": "AgMg2AlTe4", "space_group": "I-42m", "property": "surface energy and band edges", "of": {"face": "(0 0 1)", "termination": "half a plane of Mg, with 2 Te at 1.61 Å beneath it as cut"}, "method": {"name": "r²SCAN+rVV10 on a slab, with HSE06 for the band edges that are marked so", "program": "dft", "known_error": "In our tests on ten faces, ionisation energies were on average 0.4 eV off in HSE06 and 0.8 in r²SCAN, and up to 1.1 and 1.7 too low (MgO), and seven faces' affinities 0.3 and 0.4 eV off on average, and up to 0.9 and 1.2; the surface energy is untested."}, "notes": ["The band edges are the crystal's own, and leave out the face's states in the gap.", "The cut leaves half of one plane on each side, and a face that ends in a whole plane can have very different values.", "The cut breaks 9.8 Mg–Te (2.78 Å) bonds per nm², for the two new faces together.", "The slab is bare and stoichiometric. A learned potential (PET-OMat) chose its cut and starting positions, from which r²SCAN+rVV10 relaxed it, with its middle held. A reconstruction may have been missed.", "The remaining notes are on the crystal's structure and ground state.", "r²SCAN+rVV10 puts Cu's and Ag's filled d levels too high, so such a compound's gap is typically 0.6 to 1.1 eV too narrow, and can close.", "With spin–orbit coupling a gap in r²SCAN+rVV10 is usually too narrow, so it needn't be nearer the real one than the gap without."], "caution": "Some of these results are doubtful; see the notes after them.", "values": {"surface_energy_J_per_m2": 0.53, "ionisation_energy_eV": 6.54, "electron_affinity_eV": 4.22, "ionisation_energy_hse06_eV": 6.83, "electron_affinity_hse06_eV": 4.15, "gap_at_face_eV": 1.83, "filled_surface_states_above_valence_top_eV": 0.48, "tensile_surface_stress_averaged_over_directions_N_per_m": 0.1, "outer_atoms_move_out_from_slab_middle_A": {"Mg": -2.42}}, "structure": {"cell": {"a": 6.402, "c": 12.414}, "sites": [["Ag", "2a", 0, 0, 0], ["Mg", "4d", 0, 0.5, 0.25], ["Al", "2b", 0, 0, 0.5], ["Te", "8i", 0.2378, 0.2378, 0.3794]], "relaxed_in": "r²SCAN+rVV10", "starting_structure": "a calculated one from the Alexandria database", "slab": {"atoms": 32, "thickness_A": 24.8, "surface_cell": {"a": 6.4, "b": 6.4, "gamma": 90.0}}}, "ground_state": {"method": "r²SCAN+rVV10", "program": "dft", "energy_above_hull_meV_per_atom": 6, "magnetic_order": "none"}, "notes_on_the_results": {"notes": ["Relaxing moves Mg atoms by up to 2.4 Å, so the values are of a face that has rearranged, and may no longer end as it was cut.", "The values leave out spin–orbit coupling, which takes the crystal's gap from 2.31 to 2.12 eV, and can move both band edges."]}, "run_times": {"this_property": ["The learned potential PET-OMat, first guess at the structure, which DFT may not use (8 atoms): 7 s on 4 vCPUs (Intel Xeon).", "The learned potential PET-OMat, screening and relaxations of candidate slabs, 3 runs (at most 128 atoms): from 55 s (1 face) to 5.9 min (13 faces) on 16 vCPUs (AMD EPYC), summing to 8.0 min.", "r²SCAN+rVV10 single point, 8 runs (cell with vacuum): from 15 s (48 atoms, 2 k-points) to 69 s (64 atoms, 8 k-points) on 16 vCPUs (AMD EPYC), summing to 4.1 min.", "r²SCAN+rVV10 single point, 5 runs: from 20 s (8 atoms, 4×4×4 k-mesh) to 70 s (16 atoms, 40 k-points) on 4 vCPUs (Intel Xeon), summing to 3.6 min.", "r²SCAN+rVV10 relaxation in a fixed cell, 6 runs (cell with vacuum): from 18 s (24 atoms, 9 k-points, 6 steps) to 1.7 min (64 atoms, 6 k-points, 5 steps) on 16 vCPUs (AMD EPYC), summing to 4.7 min.", "r²SCAN+rVV10 single point with band energies, 3 runs (cell with vacuum): from 47 s (32 atoms, 16 k-points, bands at 16 k-points) to 3.0 min (64 atoms, 8 k-points, bands at 14 k-points) on 16 vCPUs (AMD EPYC), summing to 4.7 min.", "r²SCAN+rVV10 single point with band energies, 2 runs (8 atoms, bands at 1 k-point): 18 s (32 k-points) and 22 s (75 k-points) on 4 vCPUs (Intel Xeon).", "HSE06 single point with band energies (8 atoms, 75 k-points, bands at 3 k-points): 32 s on 16 vCPUs (AMD EPYC).", "HSE06 single point, 2 runs (24 atoms, 4 k-points, cell with vacuum): 4.8 to 7.3 min each on 16 vCPUs (AMD EPYC).", "HSE06 single point (48 atoms, 2 k-points, cell with vacuum): 12 min on 32 vCPUs (AMD EPYC).", "Together these used 16 vCPU-hours.", "These runs were for 3 cuts of its faces together."]}}